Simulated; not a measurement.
{"formula": "Y4Ru2Au", "space_group": "R-3m", "property": "orbital make-up of the electronic states", "method": {"name": "r²SCAN, with Löwdin's projections of the states", "program": "our DFT code", "known_error": "In our tests on 61 crystals, our DFT code and VASP agreed within 0.05 eV on a centre and 1 point on a share nine times in ten, but another choice of orbitals often changes a share by 10 to 60% of itself, and typically moves a centre by 0.1 eV, or by 0.3 for an early metal's d and 0.7 for a metal's p."}, "notes": ["Our DFT code projects the states on free atoms' orbitals, made orthogonal by Löwdin's method, and our own script averages over energy, so counts and shares are approximate.", "A shell's centre is the mean energy of the middle 80% of its filled states, over all its element's atoms, and its marks are the means around their 10% and 90% points. Its count includes its share of the bonds, so a formally empty shell has one too.", "Energies are from the Fermi level, and states are counted down to −12 eV, or −17 for Y 4d. A shell may have gaps between its marks, so its centre is a mean and needn't be a level. Weight in a distant band can pull a mark far out, and the centre too.", "Densities of states are of both spins, and are converged to about 5%, except beside narrow peaks and in dips. Those at the Fermi level are averaged over about 0.1 eV, so beside a steep edge they take in its tail.", "The rest of the states lies in shells that aren't named, such as most elements' outer s, or in no orbital, as between the atoms. Most metals' empty p shells aren't projected on, so their neighbours' counts and shares take in part of that weight.", "The d shell of Y is wide enough to take in part of the neighbours' states, so its weight in the filled states and at the Fermi level can be too high.", "These states are calculated without spin–orbit coupling, which would split Au 5d."], "structure": {"cell": {"a": 4.866, "c": 23.533}, "sites": [["Y", "6c", 0, 0, 0.1289], ["Y", "6c", 0, 0, 0.3799], ["Ru", "6c", 0, 0, 0.252], ["Au", "3a", 0, 0, 0]], "relaxed_in": "r²SCAN", "starting_structure": "a calculated one from the Alexandria database"}, "values": {"filled_shells": {"Y 4d": {"electrons_per_atom": 2.0, "centre_eV": -1.79, "lower_mark_eV": -4.4, "upper_mark_eV": -0.4}, "Ru 4d": {"electrons_per_atom": 7.6, "centre_eV": -1.59, "lower_mark_eV": -2.3, "upper_mark_eV": -1.0}, "Au 5d": {"electrons_per_atom": 9.5, "centre_eV": -5.28, "lower_mark_eV": -5.4, "upper_mark_eV": -4.5}}, "states_at_the_fermi_level_per_eV_per_atom": 0.5, "mean_states_per_eV_per_atom_in_ranges_from_the_fermi_level": {"−1.5 to 0 eV": 1.02, "−0.3 to 0 eV": 0.46, "0 to 0.3 eV": 0.51, "0 to 1.5 eV": 0.62}, "shares_at_the_fermi_level_percent": {"Y 4d": 61, "Ru 4d": 16, "Au 5d": 1, "the rest": 23}, "states_at_the_fermi_level_per_eV_per_atom_of_its_element": {"Y 4d": 0.53, "Ru 4d": 0.27, "Au 5d": 0.024}}, "ground_state": {"method": "r²SCAN", "program": "our DFT code", "energy_above_hull_meV_per_atom": 69, "magnetic_order": "none"}, "notes_on_the_results": {"notes": ["Within 1.5 eV of the Fermi level the density of states, per eV and atom and averaged over about 0.1 eV, is highest (4.76) at the lower end of that range. Within 1.5 eV of the Fermi level it is lowest (0.44) at −0.25 eV."]}, "run_times": {"this_property": ["Our DFT code, r²SCAN single point with density of states (7 atoms, 9×9×9 k-mesh, 16×16×16 k-mesh for the density of states): 25 s on 16 vCPUs (AMD EPYC)."]}}